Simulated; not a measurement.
{"formula": "Y2AuGe", "space_group": "Amm2", "property": "Bader charges", "method": {"name": "r²SCAN, with Bader's analysis of the density", "program": "our DFT code", "known_error": "In our tests on over 100 crystals, our DFT code's and VASP's mean charges of an element differed by 0.01 e in the median, and by about 0.3 e at most, in perchlorates, where our DFT code's match a calculation with all the electrons."}, "notes": ["A Bader charge is not an oxidation state: in a salt it's usually smaller, and in an alloy it also counts how the atoms share the space.", "Our own script averages the atoms' charges, and gives any maximum of the density on a bond between two like atoms of a non-metal or metalloid to those atoms.", "Electrons between the atoms, as in an electride, count as an atom's unless the density has a maximum there.", "The values leave out spin–orbit coupling."], "values": {"mean_charges_e": {"Y": 1.73, "Au": -1.84, "Ge": -1.62}, "mean_basin_volumes_Å3": {"Y": 16.4, "Au": 32.3, "Ge": 30.0}}, "structure": {"cell": {"a": 4.272, "b": 4.09, "c": 10.872}, "sites": [["Y", "2a", 0, 0, 0], ["Y", "2b", 0.5, 0, 0.2758], ["Au", "2a", 0, 0, 0.7233], ["Ge", "2b", 0.5, 0, 0.5541]], "relaxed_in": "r²SCAN", "starting_structure": "a calculated one from the Open Quantum Materials Database"}, "ground_state": {"method": "r²SCAN", "program": "our DFT code", "energy_above_hull_meV_per_atom": 0, "magnetic_order": "none"}, "run_times": {"this_property": ["Our DFT code, r²SCAN single point with Bader charges (4 atoms, 2,160 k-points): 38 s on 4 vCPUs (AMD EPYC)."]}}